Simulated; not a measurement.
{"formula": "RhPtIn4", "space_group": "P4/mmm", "property": "surface energy and work function", "of": {"face": "(0 0 1)", "termination": "half a plane of Pt, with 2 In at 1.63 Å beneath it as cut"}, "method": {"name": "r²SCAN on a slab", "program": "dft", "known_error": "In our r²SCAN tests, work functions were 0.2 eV too low on average and up to 0.7 (37 faces of 16 crystals), and five elements' mean surface energies within 21% of measurement; compounds' are untested."}, "notes": ["The surface stress is rough: in our test on one face of a metal, it went from 0.8 to 1.9 N/m with the mesh and the thickness.", "The cut leaves half of one plane on each side, and a face that ends in a whole plane can have very different values.", "The cut breaks 19.9 Pt–In (2.77 Å) and 10.0 In–In (3.27 Å) bonds per nm², for the two new faces together.", "The slab is bare and stoichiometric. A learned potential (PET-OMat) chose its cut and starting positions, from which r²SCAN relaxed it. A reconstruction may have been missed, and no other thickness was tried.", "The values leave out spin–orbit coupling."], "values": {"surface_energy_J_per_m2": 1.21, "work_function_eV": 4.33, "tensile_surface_stress_averaged_over_directions_N_per_m": 0.2, "outer_atoms_move_out_from_slab_middle_A": {"Pt": -0.31}}, "structure": {"cell": {"a": 4.483, "c": 6.41}, "sites": [["Rh", "1a", 0, 0, 0], ["Pt", "1d", 0.5, 0.5, 0.5], ["In", "4i", 0, 0.5, 0.2449]], "relaxed_in": "r²SCAN", "starting_structure": "a calculated one from the Alexandria database", "slab": {"atoms": 24, "thickness_A": 12.8, "surface_cell": {"a": 6.34, "b": 6.34, "gamma": 90.0}}}, "ground_state": {"method": "r²SCAN", "program": "dft", "energy_above_hull_meV_per_atom": 22, "magnetic_order": "none"}, "notes_on_the_results": {"notes": ["Another cut of this face gives 1.27 J/m², as the mean of its two sides."]}, "run_times": {"this_property": ["The learned potential PET-OMat, first guess at the structure, which DFT may not use (6 atoms): 9 s on 4 vCPUs (AMD EPYC).", "The learned potential PET-OMat, screening and relaxations of candidate slabs, 3 runs (at most 112 atoms): from 27 s (1 face) to 3.6 min (13 faces) on 16 vCPUs (AMD EPYC), summing to 5.1 min.", "r²SCAN relaxation in a fixed cell, 5 runs (cell with vacuum): from 17 s (12 atoms, 81 k-points, 4 steps) to 49 s (24 atoms, 45 k-points, 4 steps) on 16 vCPUs, summing to 2.8 min.", "r²SCAN single point, 6 runs: from 20 s (12 atoms, 891 k-points) to 90 s (36 atoms, 65 k-points, cell with vacuum) on 16 vCPUs (Intel Xeon), summing to 4.6 min.", "r²SCAN single point, 4 runs: from 23 s (6 atoms, 1,859 k-points) to 50 s (6 atoms, 1,638 k-points) on 4 vCPUs (AMD EPYC), summing to 2.4 min.", "Together these used 3.5 vCPU-hours.", "These runs were for 5 cuts of its faces together."]}}